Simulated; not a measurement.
{"formula": "Y4Sb2AsS", "space_group": "P2/m", "property": "optical response and colour of a metal", "method": {"name": "r²SCAN+rVV10", "program": "dft", "known_error": "In our tests on 21 metals, its reflectance near 633 nm missed the measured one by 4 percentage points in the median, but by 19 to 28 in copper, TiN and AuAl₂, and in an earlier test by 38 in VN."}, "notes": ["The spectrum is that of independent particles, without local fields or spin–orbit coupling. The free electrons' damping isn't calculated, but taken as 0.1 eV. The transitions between bands are smeared by 0.1 eV, and their lifetimes, which would smooth peaks and dips, are left out.", "A reflectance is a flat surface's at normal incidence, and the colour is that of its mirror reflection in daylight. They and ε are means over polarisations. The film is free-standing and has that mean ε, and the sunlight is AM1.5G. The sphere is far smaller than the wavelength, and a value for a range is a mean over photon energy.", "The lowest plasmon is taken as the first energy at which ε₁ rises through zero with an ε₂ under 2, or under 5 if that zero is sharp. The strongest peak of energy loss can lie far higher."], "values": {"unscreened_plasma_energy_of_free_electrons_eV": 3.64, "least_unscreened_plasma_energy_over_polarisations_eV": 3.53, "polarisation_of_plasmon_and_onset": "none, as they are those of the mean ε", "lowest_plasmon_eV": 0.95, "interband_onset_eV": null, "width_of_clear_window_above_plasmon_eV": 0.0, "reflectance_percent": {"450 nm": 34, "550 nm": 33, "633 nm": 34, "650 nm": 34}, "permittivity_at_633_nm": {"ε1": 7.9, "ε2": 8.4}, "interband_ε2": {"0.5 eV": 1.9, "0.75 eV": 0.56, "1 eV": 1.8, "1.25 eV": 4.7, "1.5 eV": 6.4, "2 eV": 8.3, "3 eV": 10, "5 eV": 8.6}, "colour_CIELAB": {"L*": 65, "a*": 1, "b*": -1, "C*": 2}, "sunlight_absorbed_by_an_opaque_piece_percent": 63, "daylight_through_a_10_nm_film_percent": 43, "width_of_hyperbolic_range_eV": 0.0, "absorption_of_a_small_sphere_in_water_um2_per_um3": {"400 to 700 nm": 12, "700 to 1350 nm": 7.1}, "mean_interband_ε2_from_800_to_2500_nm": 2.9}, "structure": {"cell": {"a": 7.234, "b": 4.183, "c": 7.29, "beta": 109.3}, "sites": [["Y", "2m", 0.244, 0, 0.7327], ["Y", "2n", 0.255, 0.5, 0.2669], ["Sb", "1a", 0, 0, 0], ["Sb", "1e", 0.5, 0.5, 0], ["As", "1f", 0, 0.5, 0.5], ["S", "1g", 0.5, 0, 0.5]], "relaxed_in": "r²SCAN+rVV10", "starting_structure": "a calculated one from the Alexandria database"}, "ground_state": {"method": "r²SCAN+rVV10", "program": "dft", "energy_above_hull_meV_per_atom": 36, "magnetic_order": "none"}, "notes_on_the_results": {"notes": ["The free electrons' plasma energy is 3.64 eV (3.7 along b, 3.7 at 6° from a and 3.5 nearly perpendicular to the ab plane). With the transitions between bands, the lowest plasmon lies at 0.95 eV, where the mean ε₁ rises through zero and ε₂, with the free electrons' part, is 2.8. With such a loss a zero counts only if its width is under a fifth of its energy, and this one's width is 0.14 eV, which depends on the assumed damping.", "Up to 8 eV, the mean ε₂ of the transitions between bands has a local peak of 10 at 3.1 eV. It is already over 1 at 0.3 eV, the lowest energy that is looked at, so no onset is given. But it falls under 1 higher up. Counting only energies below 5 eV, it stays there longest from 0.61 eV, and that stretch ends at 0.92 eV. It is over 1 at the plasmon, so no clear window, in which it would stay under 1, opens there.", "At 633 nm, depending on the polarisation, the reflectance runs from 33 to 36%, a contrast of 3 points.", "Between 0.5 and 5 eV, a small sphere of it in water absorbs with its most prominent peak at 0.88 eV, where its cross-section for each volume is 36 μm² per μm³ and ε is −3.2 + 2.3i for the polarisation that absorbs most. By 5 eV that cross-section has risen further, to 43. The sphere's plasmon needs ε₁ near −3.5 and a small ε₂.", "From 5.54 eV to 6.44 eV, ε₁ is negative for one polarisation and positive for another. But to count as hyperbolic it has to be larger in size than ε₂ in both, and no such range is 0.05 eV wide. Within that stretch it comes nearest at 5.65 eV, where ε is −0.26 + 7.9i at 50° from c and 0.30 + 8.4i at 31° from a."]}, "run_times": {"this_property": ["r²SCAN+rVV10 single point with independent-particle optics (8 atoms, 300 k-points, 150-point k-mesh for the optics, 127 bands, k·p interpolation between the k-points): 36 s on 16 vCPUs (AMD EPYC)."]}}